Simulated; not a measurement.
{"formula": "Y2Mo3O12", "space_group": "P-42_1m", "property": "point defect", "of": {"defect": "interstitial Mo"}, "method": {"name": "r²SCAN supercell at one k-point, searched from several starting structures in PBEsol, corrected for its size, and set against HSE06's band edges", "program": "VASP 6.6.1, with our DFT code for the band edges and the permittivity, and pydefect 0.10.1 for the correction"}, "notes": ["Charges from +6 to −2 were calculated, in a supercell of 68 atoms whose images lie 10.4 Å apart. There, at one mean-value k-point, away from Γ, VASP relaxed 24 defect structures with PBEsol, and then, with r²SCAN, the best at each charge that the defect held. A relaxation stops, often at its first step in the second functional, once it is predicted to gain under 4 meV more in the first or 8 meV in the second, and that gain is counted. One that runs out of steps may have up to 50 meV left. The size correction (after Kumagai and Oba) uses a static permittivity of 8.0 to 8.3 by axis.", "Each charge's spin was chosen at a k-point that splits degenerate levels, and in PBEsol unless another came close there, so a higher one may be the true one. Only its likeliest places were calculated, so a lower one may have been missed. Only the nearest neighbours are listed, so longer bonds may be left out.", "The remaining notes are on the crystal's structure and ground state.", "A real form can lie above another if it is made at high pressure or temperature. DFT can also misrank two forms, as r²SCAN puts rutile above anatase, and hcp Co above bcc.", "In a wide-gap oxide of Ti, V, Nb, Ta, Mo or W, the gap in r²SCAN is typically 0 to 15% below the measured edge of absorption, by our tests."], "caution": "Some of these results are doubtful; see the notes after them.", "structure": {"cell": {"a": 7.366, "c": 10.569}, "sites": [["Y", "4e", 0.1865, 0.6865, 0.2615], ["Mo", "2a", 0, 0, 0], ["Mo", "4e", 0.2069, 0.7069, 0.6444], ["O", "4e", 0.1946, 0.6946, 0.4789], ["O", "4e", 0.3734, 0.8734, 0.6904], ["O", "8f", 0.0045, 0.225, 0.704], ["O", "8f", 0.0407, 0.8095, 0.0967]], "relaxed_in": "r²SCAN", "starting_structure": "a calculated one from the Materials Project"}, "values": {"stable_charges": null, "transition_levels": null, "formation_energy_with_fermi_level_at_valence_band_top_eV": null, "formation_energy_with_fermi_level_in_mid_gap_eV": null}, "ground_state": {"method": "r²SCAN", "program": "our DFT code", "energy_above_hull_meV_per_atom": 8, "magnetic_order": "none"}, "notes_on_the_results": {"notes": ["The band edges are HSE06's, by our DFT code, 5.0 eV apart. Aligned by the mean electrostatic potential, HSE06's valence-band top lies 0.70 eV below r²SCAN's, and its conduction-band bottom 0.36 eV above r²SCAN's, whose gap is 3.96 eV with the supercell's settings. Unless it is said below, a deep level stays put while those edges move, so its depth changes by that edge's shift.", "The defect's levels aren't settled, since at a charge of +6, +5 and +4 the whole cell rearranged. Started from the same rearrangement, the perfect supercell gains nothing that matters in PBEsol, so the rearrangement is the defect's own, and reaches too far for this cell.", "The study goes on without counting those runs of the defect, so none of the numbers below is settled. That leaves no calculated state at a charge of +6 and +5, though one there may be stable. It may lie far lower, so any formation energy below may be far too high, and any charge beyond those that were calculated is a guess. As the Fermi level rises through the gap, the defect's charge goes from +4 to +3, then +1, then 0, then −1. (+4/+3) lies 1.02 eV above the valence-band top and 4.00 eV below the conduction-band bottom. (+3/+1) lies 2.73 eV above the valence-band top and 2.29 eV below the conduction-band bottom. It takes more than one electron at once (negative U), and there the charge +2 lies 0.18 eV higher. (+1/0) lies 4.13 eV above the valence-band top and 0.89 eV below the conduction-band bottom. (0/−1) lies 4.51 eV above the valence-band top and 0.51 eV below the conduction-band bottom.", "At a charge of +4, with two unpaired electrons and 82% of the atoms' spin on one Mo, it has 7 O at 2.02 to 2.20 Å, and 3 O atoms have moved 0.8 to 1.0 Å towards it. At a charge of +3, with one unpaired electron and 86% of the atoms' spin on one Mo, it has 6 O at 2.04 to 2.18 Å. At a charge of +1, with three unpaired electrons and 86% of the atoms' spin on one Mo, it has 4 O at 2.11 Å. At a charge of 0, with two unpaired electrons and 87% of the atoms' spin on one Mo, it has 4 O at 2.11 Å and 2 Mo at 2.50 Å. At a charge of −1, with one unpaired electron and 83% of the atoms' spin on one Mo, it has 4 O at 2.12 Å and 2 Mo at 2.45 Å.", "Formation energy, not settled: 2.87 eV with the Fermi level in mid-gap (−5.68 eV at the valence-band top and 4.42 eV at the conduction-band bottom), under the conditions of growth that favour the defect most, with a chemical potential, counted from the element at 0 K, of −1.61 eV for Mo, in equilibrium with solid Y₂MoO₆ from the Materials Project and solid MoO₂ from the Materials Project. Under the conditions that favour it least, it costs 3.78 eV more. Where the energy is below zero, the defect would form until it had moved the Fermi level.", "At a charge of +2 the defect can capture a hole from the valence-band top, which frees 2.91 eV. Its luminescence isn't settled, since its levels aren't, so these numbers are only for information. The atoms then move, by 1.4 amu^½ Å in mass-weighted distance, and give 0.62 eV to phonons, so the emission peaks at 2.29 eV. Of that relaxation, 0.39 eV is the correction for the cell's size, mostly for the ions' polarisation beyond it. The motion and its forces are only those within the cell. By the forces that set off that motion, the phonons' mean energy is 90 meV, and so the Huang–Rhys factor is 6.9. That makes the band 0.56 eV wide at half its height in the cold, and 0.57 eV at 300 K. The two states' parabolas cross 2.1 eV up, which is the classical barrier to capture without light. Any error in HSE06's gap passes into these energies. This capture is at the level (+3/+2), 2.91 eV above the valence-band top and 2.11 eV below the conduction-band bottom. That isn't among the levels above, since the state at a charge of +2 misses being stable by 0.18 eV where it comes nearest. In that state, it has 6 O at 2.09 to 2.23 Å.", "At a charge of +6, +5 and +4 at least one starting structure didn't settle, or rearranged the whole cell, and is left out. Where Mo has a partly filled d or f shell, its levels are less sure, since r²SCAN misplaces such a shell. The spin isn't settled, since with no unpaired electrons the charge of 0 lies only about 0.06 eV higher than with two.", "These further numbers aren't settled. States at a charge of +6, +5 and +4 aren't counted, since the whole cell rearranged. If they are counted, then by r²SCAN's own states, at +6, +5, +4, +3, +2, +1, 0, −1 and −2, (+6/+3) lies 1.56 eV above the valence-band top, the uncounted state at a charge of +5 misses being stable by 0.80 eV and the uncounted state at a charge of +4 misses being stable by 0.03 eV.", "The remaining notes are on the crystal's structure and ground state.", "The crystal lies 8 meV per atom above another structure of this formula, one built by analogy with a form of Sm₂Mo₃O₁₂, in space group C2/c."], "on_the_method": {"known_error": "This sort of defect wasn't checked systematically, but donors' levels deeper than 0.1 eV were 0.4 eV from measured ones on average, and anion vacancies' 0.6 eV; formation energies were 0.5 eV off for Schottky and Frenkel pairs, nearly all in halides, and a like calculation of neutral oxygen vacancies was 0.8 eV off."}}, "run_times": {"this_property": ["Our DFT code, r²SCAN single point (34 atoms, 3×3×3 k-mesh): 24 s on 4 vCPUs (Intel Xeon).", "Our DFT code, HSE06 single point with band energies (34 atoms, 8 k-points, bands at 1 k-point): 2.3 min on 16 vCPUs (Intel Xeon).", "Our DFT code, r²SCAN single point with band energies (34 atoms, 32 k-points, bands at 4 k-points): 42 s on 4 vCPUs (Intel Xeon).", "Our DFT code, r²SCAN DFPT Γ-point phonons, permittivity and Born charges with their ground state (34 atoms, 3×3×3 k-mesh, further k-points of its own for the field's response): 1.7 min on 16 vCPUs (AMD EPYC).", "pydefect, finite-size charge corrections, 33 runs: 2 to 3 s each on 4 vCPUs, summing to 78 s.", "Its runs, timed or not, include those on the perfect crystal, and any on an element, but not those behind its hull of competing phases."]}}